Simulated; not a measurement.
{"formula": "InGeF3", "space_group": "P2_1/m", "property": "band gap", "method": {"name": "HSE06, without phonons or spin–orbit coupling, but for the values that name the coupling", "program": "dft", "known_error": "In our tests on 31 oxides and halides of Zn, Cd, Ga, In, Ge, Sn or Sb, HSE06's gap was nearly always narrower than the measured one, by 0.55 eV on average."}, "notes": ["HSE06's band edges were sought on its k-mesh, at points where the ground state's bands lie at or near their edges, and where its own levels pointed to a narrower gap. So a place that symmetry doesn't fix is usually taken from those bands, and is only rough.", "Coordinates of k are in the reciprocal axes of the conventional cell."], "caution": "The crystal's structure or ground state is in some doubt; see the notes after the results.", "values": {"band_gap_eV": 3.52, "gap_type": "indirect", "valence_top_at": "zone-boundary point k = (0, 0.5, 0)", "conduction_bottom_at": "Γ", "least_direct_gap_eV": 3.77, "least_direct_gap_at": "near k = (0.07, 0, −0.12)", "band_gap_with_spin_orbit_eV": 3.52}, "structure": {"cell": {"a": 4.661, "b": 5.807, "c": 7.015, "beta": 107.32}, "sites": [["In", "2e", 0.1203, 0.25, 0.3048], ["Ge", "2e", 0.4603, 0.25, 0.8346], ["F", "2e", 0.8069, 0.25, 0.7633], ["F", "4f", 0.2984, 0.0286, 0.6392]], "relaxed_in": "r²SCAN+rVV10", "starting_structure": "a calculated one from the Alexandria database"}, "ground_state": {"method": "r²SCAN+rVV10", "program": "dft", "energy_above_hull_meV_per_atom": 207, "band_gap_eV": 2.93, "magnetic_order": "none"}, "notes_on_the_results": {"notes": ["Spin–orbit coupling doesn't change the gap in r²SCAN on this structure, and so is taken not to change HSE06's.", "The remaining notes are on the crystal's structure and ground state.", "The crystal's relaxation moved far from the starting structure."]}, "run_times": {"this_property": ["HSE06 single point with band energies (10 atoms, 48 k-points, bands at 2 k-points): 18 s on 16 vCPUs (AMD EPYC).", "r²SCAN single point, 2 runs (10 atoms): 8 s (48 k-points) and 16 s (216 k-points) on 4 vCPUs (AMD EPYC).", "r²SCAN single point with band energies (10 atoms, 48 k-points, bands at 120 k-points): 8 s on 16 vCPUs (AMD EPYC).", "r²SCAN single point with band energies, 3 runs (10 atoms, 48 k-points): from 8 s (bands at 5 k-points) to 10 s (bands at 25 k-points) on 4 vCPUs (AMD EPYC), summing to 27 s.", "r²SCAN+SOC single point with band energies (10 atoms, 48 k-points, with a search for the band edges over many further k-points): 12 s on 16 vCPUs (AMD EPYC).", "Together these used 14 vCPU-minutes.", "Of these, the runs added for a study of the band edges with spin–orbit coupling (methods run: r²SCAN, r²SCAN+SOC) used 8.7 vCPU-minutes.", "A calculation may also rest on runs that weren't added for it."]}}